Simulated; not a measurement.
{"material": "amorphous B₃₆Si₃₃Al₃₁ oxynitride with 36% N", "family": "silicate glasses and oxynitrides", "design": {"base": "B", "second": "Si", "second_percent": 33, "third": "Al", "third_percent": 31, "fourth": null, "fourth_percent": 0, "nitrogen": 36}, "nominal_atomic_percent": {"Al": 12.86, "B": 14.93, "N": 21.07, "O": 37.46, "Si": 13.69}, "method": "One cell of this glass, which learned potentials quenched from the melt and DFT then relaxed. One cell's values scatter about the glass's. Springs kept the hot anions from pairing. So fast a quench leaves more disorder than a real glass has, and the composition may really crystallise or unmix. VASP then calculated the cells in r²SCAN+rVV10 at one k-point, without spin. A cell counts as relaxed if no force is over 0.15 eV/Å. A learned potential proposes how the ions follow a strain or a field, and directions in which it slides are pinned. That can leave one cell's modulus a fifth too high. The moduli are Voigt's averages, an upper bound. Neighbours are counted within 1.32 times the cation's usual distance to its three nearest anions, and their means are over the cations. The mean bond length averages each kind of bond's median. The formation energy is from the elements' crystals and molecules, whose runs had their own cutoff and k-meshes, with no correction. The electrons' responses are plain r²SCAN's. The spectrum is of independent electrons on a finer mesh, with the empty bands raised by HSE06's shift. Tauc's line is fitted where α is 30,000 to 200,000 per cm, and no gap is given where it ends well below the cells' lowest transitions. The index is at 633 nm, from ε∞ in a finite field, with that spectrum's dispersion.", "check_against_measurements": {"summary": "Against measurements on dense films and bulk glasses of oxides and oxynitrides, this method's mean error, and its root-mean-square error in a change, were: density 1% low and 5% (45 cases); Young's modulus 18% low and 21% (29 cases); index 1% high and 3% (34 cases); dielectric constant κ 3% low and 37% (76 cases); Tauc gap 13% low and 23% (31 cases, and 1 with no value). Over amorphous materials of all sorts, they were 1% high and 2% for 50 bond lengths, and 1% high and 13% for 53 coordination numbers. No formation energy or thermal conductivity was compared.", "properties": {"density": {"bar": "met", "least_change_taken_as_resolved": "12%"}, "Young's modulus": {"bar": "missed, with an error in a change of 21% (23% among films), against a bar of 11% and 64% for predicting no change", "least_change_taken_as_resolved": "26%"}, "refractive index": {"bar": "missed, with an error in a change of 4.1% among films, against a bar of 3.5% and 19% for predicting no change", "least_change_taken_as_resolved": "7%"}, "dielectric constant κ": {"bar": "missed, with an error in a change of 37% (45% among films), against a bar of 15% and 90% for predicting no change", "least_change_taken_as_resolved": "57%"}, "Tauc gap": {"bar": "missed, with an error in a change of 23%, against a bar of 9% and 39% for predicting no change", "least_change_taken_as_resolved": "26%"}, "mean bond length": {"bar": "missed, with an error in a change of 2.7% among films, against a bar of 2% and 22% for predicting no change", "least_change_taken_as_resolved": "4%"}, "mean coordination number": {"bar": "missed, with an error in a change of 13% (15% among films), against a bar of 10% and 69% for predicting no change", "least_change_taken_as_resolved": "17%"}}}, "atoms_in_the_cell": {"Al": 12, "B": 15, "N": 21, "O": 37, "Si": 14}, "density_g_per_cm3": 2.514, "youngs_modulus_gpa": 112.26, "mean_coordination": 3.683, "mean_bond_length_angstrom": 1.641, "formation_energy_ev_per_atom": -2.134, "static_dielectric_constant": 5.886, "refractive_index": 1.696, "tauc_gap_ev": 5.151, "bulk_modulus_gpa": 82.566, "shear_modulus_gpa": 44.079, "electronic_dielectric_constant": 2.82, "hse06_gap_between_levels_at_gamma_ev": 4.925, "failures": [], "structure_from_the_learned_potential": {"cubic_cell_side_angstrom": 10.528, "positions_angstrom": {"Al": [[2.23, 1.253, 9.215], [10.349, 6.538, 2.346], [4.166, 4.995, 1.663], [5.885, 4.519, 6.519], [0.02, 9.242, 7.816], [8.773, 2.857, 6.289], [1.107, 0.554, 1.83], [10.427, 2.402, 0.189], [5.066, 2.431, 4.977], [8.926, 5.513, 6.675], [5.678, 9.007, 9.729], [6.683, 0.973, 0.869]], "B": [[1.969, 4.213, 5.475], [9.112, 0.158, 1.664], [8.237, 2.867, 10.188], [2.179, 2.67, 1.449], [9.555, 9.112, 3.379], [7.174, 8.584, 3.534], [0.88, 7.776, 10.375], [6.583, 6.51, 2.41], [7.298, 8.883, 1.25], [6.623, 0.901, 6.012], [4.004, 4.975, 4.37], [4.171, 2.749, 7.909], [0.36, 1.359, 7.77], [10.469, 1.622, 5.212], [3.861, 1.991, 1.024]], "N": [[3.793, 1.413, 8.227], [9.515, 2.458, 4.336], [7.66, 4.355, 5.814], [3.47, 3.223, 1.664], [8.984, 10.278, 8.598], [7.041, 7.886, 2.241], [10.236, 0.559, 0.543], [4.156, 9.218, 8.745], [5.319, 4.31, 4.673], [8.573, 9.427, 0.944], [9.181, 3.675, 10.526], [5.53, 10.49, 6.342], [0.817, 2.602, 1.965], [0.019, 8.527, 9.523], [0.706, 2.362, 8.828], [6.743, 1.556, 4.755], [8.026, 1.074, 2.14], [7.401, 1.832, 9.855], [10.126, 1.6, 6.584], [2.494, 1.456, 0.524], [10.18, 7.852, 3.554]], "O": [[5.79, 5.74, 1.664], [4.218, 8.008, 5.977], [5.931, 5.696, 7.715], [10.137, 6.089, 5.629], [7.416, 3.478, 3.102], [6.213, 9.663, 0.746], [1.381, 4.981, 8.983], [3.404, 5.434, 0.187], [9.638, 4.079, 7.473], [2.699, 9.965, 5.491], [3.622, 1.697, 4.534], [1.122, 0.221, 8.05], [3.632, 5.545, 3.246], [1.064, 1.217, 4.633], [3.46, 6.494, 8.358], [10.236, 8.72, 6.185], [1.53, 3.766, 6.678], [10.048, 4.911, 2.783], [2.373, 10.495, 2.875], [2.245, 7.922, 10.141], [6.212, 10.479, 8.777], [5.077, 2.951, 6.847], [10.104, 10.245, 2.768], [6.627, 8.115, 6.91], [5.061, 1.464, 0.954], [7.159, 6.052, 3.625], [1.998, 8.385, 7.453], [6.084, 8.644, 4.339], [7.468, 1.464, 7.045], [8.273, 9.314, 3.877], [1.336, 3.923, 4.315], [0.478, 7.008, 0.881], [3.714, 3.824, 8.603], [3.187, 4.828, 5.482], [8.415, 6.571, 7.895], [6.56, 7.582, 9.506], [1.766, 7.444, 5.064]], "Si": [[6.974, 4.571, 4.198], [7.672, 0.74, 8.574], [2.514, 0.559, 4.349], [3.018, 5.186, 9.214], [5.633, 8.8, 5.867], [4.745, 0.06, 7.909], [7.946, 1.991, 3.542], [0.118, 7.533, 5.166], [6.881, 6.959, 8.058], [9.559, 9.739, 10.124], [0.136, 3.528, 3.308], [0.66, 3.889, 8.033], [2.662, 8.429, 5.929], [2.986, 8.0, 8.716]]}}, "structure_relaxed_by_dft": {"cubic_cell_side_angstrom": 10.525, "positions_angstrom": {"Al": [[2.228, 1.242, 9.214], [10.33, 6.532, 2.343], [4.149, 4.998, 1.676], [5.895, 4.513, 6.534], [0.048, 9.228, 7.807], [8.763, 2.845, 6.285], [1.103, 0.553, 1.833], [10.429, 2.41, 0.183], [5.062, 2.447, 4.98], [8.932, 5.508, 6.68], [5.681, 9.022, 9.736], [6.683, 0.995, 0.856]], "B": [[1.971, 4.202, 5.476], [9.12, 0.163, 1.652], [8.236, 2.887, 10.168], [2.175, 2.672, 1.467], [9.557, 9.122, 3.372], [7.176, 8.574, 3.53], [0.864, 7.758, 10.364], [6.564, 6.516, 2.4], [7.308, 8.877, 1.238], [6.616, 0.886, 5.991], [4.001, 4.989, 4.378], [4.168, 2.744, 7.909], [0.337, 1.346, 7.781], [10.462, 1.608, 5.22], [3.862, 2.008, 1.022]], "N": [[3.787, 1.41, 8.226], [9.51, 2.452, 4.334], [7.667, 4.36, 5.807], [3.465, 3.221, 1.698], [8.999, 10.293, 8.582], [7.032, 7.888, 2.235], [10.234, 0.567, 0.531], [4.154, 9.218, 8.751], [5.321, 4.326, 4.682], [8.588, 9.412, 0.944], [9.187, 3.683, 10.516], [5.528, 10.471, 6.335], [0.805, 2.611, 1.965], [0.007, 8.511, 9.511], [0.698, 2.361, 8.837], [6.727, 1.549, 4.739], [8.033, 1.086, 2.123], [7.399, 1.847, 9.832], [10.116, 1.596, 6.587], [2.49, 1.464, 0.521], [10.165, 7.851, 3.55]], "O": [[5.774, 5.727, 1.663], [4.213, 7.988, 5.987], [5.957, 5.659, 7.764], [10.149, 6.086, 5.643], [7.401, 3.476, 3.102], [6.235, 9.683, 0.744], [1.385, 4.994, 8.952], [3.379, 5.413, 0.194], [9.638, 4.07, 7.47], [2.702, 9.955, 5.486], [3.613, 1.712, 4.557], [1.125, 0.216, 8.056], [3.624, 5.564, 3.256], [1.066, 1.213, 4.642], [3.475, 6.496, 8.359], [10.236, 8.729, 6.173], [1.534, 3.727, 6.673], [10.029, 4.911, 2.802], [2.384, 10.51, 2.869], [2.237, 7.912, 10.135], [6.219, 10.479, 8.768], [5.079, 2.945, 6.847], [10.12, 10.257, 2.765], [6.619, 8.081, 6.911], [5.059, 1.475, 0.923], [7.154, 6.06, 3.617], [1.99, 8.377, 7.45], [6.091, 8.624, 4.347], [7.46, 1.465, 7.028], [8.268, 9.327, 3.856], [1.338, 3.923, 4.313], [0.461, 6.992, 0.874], [3.714, 3.82, 8.607], [3.179, 4.836, 5.494], [8.429, 6.567, 7.906], [6.569, 7.596, 9.519], [1.762, 7.439, 5.05]], "Si": [[6.974, 4.582, 4.195], [7.677, 0.753, 8.559], [2.516, 0.565, 4.354], [3.022, 5.183, 9.206], [5.628, 8.785, 5.869], [4.744, 0.057, 7.905], [7.936, 1.987, 3.537], [0.112, 7.532, 5.156], [6.89, 6.947, 8.078], [9.562, 9.737, 10.114], [0.13, 3.525, 3.317], [0.664, 3.878, 8.025], [2.66, 8.416, 5.922], [2.986, 8.0, 8.715]]}}, "run_times": ["melt and quench on the learned potential PET-MAD-S 1.6 (with VASP's single points, to correct its pressure), 6 runs (99 to 101 atoms): 4,936 to 6,762 s each on 4 vCPUs (AMD EPYC, Intel Xeon).", "r²SCAN+rVV10 relaxation in VASP, 6 runs (99 to 101 atoms): 196 to 390 s each on 16 vCPUs (AMD EPYC, Intel Xeon).", "r²SCAN response to a field in VASP, 4 runs (99 to 101 atoms): 880 to 1,344 s each on 16 vCPUs (AMD EPYC).", "r²SCAN+rVV10 force constants in VASP, 4 runs (99 to 101 atoms): 413 to 624 s each on 16 vCPUs (AMD EPYC).", "r²SCAN+rVV10 elastic constants in VASP, 6 runs (99 to 101 atoms): 662 to 1,055 s each on 16 vCPUs (AMD EPYC, Intel Xeon).", "HSE06 levels in VASP, 4 runs (99 to 101 atoms): 85 to 147 s each on 16 vCPUs (AMD EPYC, Intel Xeon).", "r²SCAN optical spectrum in VASP, 4 runs (99 to 101 atoms): 324 to 653 s each on 16 vCPUs (AMD EPYC, Intel Xeon)."]}